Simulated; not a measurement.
{"formula": "MgMnF6", "space_group": "R-3", "property": "lattice thermal conductivity", "of": {"temperature_K": 600}, "method": {"name": "the phonons' Boltzmann equation with three-phonon, four-phonon and isotope scattering but none by spins, and wave-like tunnelling between branches, on forces from r²SCAN+U", "program": "The DFT code, phono3py 4.13 and FourPhonon 1.3, with our own scripts for the force constants", "known_error": "In our test of r²SCAN near 300 K on 7 crystals with such strongly damped phonons, it was typically a factor of 1.4 from the measured value, and mostly too low. None of those was a metal or a magnet, or held hydrogen."}, "notes": ["The crystal is taken as perfectly ordered, and any mixing of its elements on one kind of site, as in a solid solution, would usually lower the conductivity, and greatly if their masses differ widely.", "The conductivity is a mean over directions, for the perfect lattice as it is at 0 K, whether or not that survives to this temperature.", "The force constants were fitted to the forces in 170 randomly displaced supercells, with Born charges found by perturbation theory with PBEsol+U, on the crystal as relaxed in that, with a U of 3.9 eV on Mn.", "The forces are those of the ferromagnetic state that was calculated, at 0 K. Heat that the spins carry is left out, and so is their scattering of phonons. That scattering would lower the lattice's part, above all where the spins are disordered. In our test at 300 K, MnF₂, MnO and MnTe, and NiO and Fe₂O₃ with a U, came out at 0.7 to 1.4 times their measured conductivities, but Cr₂O₃ at 3.4 times.", "The strongest bonds set the cubic forces' share, which says little of a loosely held atom.", "The carriers' medians are weighted by the heat that each mode carries, and that of the free path needn't be the product of the other two. These medians follow whichever modes still carry the heat, so more scattering can raise them.", "Branches are counted from the lowest at each wavevector.", "The phonons' mesh has 1,089 wavevectors, and a listed mode's share of the heat is that of all its equivalent wavevectors together. The modes nearest Γ also stand for the longer waves that the mesh misses, so their shares, and those of the lowest frequencies, depend on the mesh. The four-phonon rates are sampled at random, so the lifetime and share of a mode that is scattered mostly that way can be far off.", "Tunnelling between branches is in the conductivity, and is left out of the shares of the heat and of the medians.", "The heat capacity and the diffusivity too are the vibrations' alone.", "Wavevectors q are in the reciprocal axes of the conventional cell.", "The remaining notes are on the crystal's structure and ground state.", "In our tests on five chlorides and bromides, the gap in r²SCAN with a U was up to 1.5 eV too narrow. We have tested no fluoride, whose gap may be several eV too narrow.", "r²SCAN+U can choose the wrong magnetic order, or give one to a crystal that really has none."], "caution": "Some of these results are doubtful; see the notes after them.", "values": {"conductivity_W_per_m_K": 4.0, "conductivity_by_axis_W_per_m_K": {"a": 3.6, "b": 3.6, "c": 4.7}, "isotopically_pure_conductivity_W_per_m_K": 4.0, "conductivity_in_100_nm_grains_W_per_m_K": 3.5, "conductivity_by_axis_within_one_100_nm_grain_W_per_m_K": {"a": 3.2, "b": 3.2, "c": 4.1}, "frequency_below_which_heat_is_carried_in_100_nm_grains_cm-1": {"50%": 81, "90%": 335}, "percent_of_heat_by_the_lowest_three_branches_in_100_nm_grains": 75, "lattice_thermal_diffusivity_mm2_per_s": 1.2, "isochoric_heat_capacity_MJ_per_m3_K": 3.31, "heat_carriers": {"median_free_path_nm": 12, "median_speed_km_per_s": 3.1, "median_lifetime_ps": 3.3, "percent_of_heat_capacity_that_carries_half_the_heat": 1.6}, "frequency_below_which_heat_is_carried_cm-1": {"50%": 75, "90%": 328}, "percent_of_heat_by_frequency_cm-1": {"0 to 50": 24, "50 to 100": 46, "100 to 150": 10, "150 to 200": 2, "200 to 250": 3, "250 to 300": 2, "300 to 350": 7, "350 to 400": 3, "over 400": 4}, "percent_of_heat_by_branch": {"1": 36, "2": 28, "3": 14, "4": 0, "5": 2, "6": 2, "7 to 24": 18}, "modes_that_carry_the_most_heat": [{"branch": 1, "at": "q = (1/11, 0, 0)", "equivalent_wavevectors": 6, "frequency_cm-1": 22, "speed_km_per_s": 4.3, "lifetime_ps": 18, "percent_of_heat": 3.8}, {"branch": 2, "at": "q = (1/11, 0, 0)", "equivalent_wavevectors": 6, "frequency_cm-1": 26, "speed_km_per_s": 4.7, "lifetime_ps": 10, "percent_of_heat": 2.6}, {"branch": 2, "at": "q = (0, 1/11, 1/3)", "equivalent_wavevectors": 6, "frequency_cm-1": 34, "speed_km_per_s": 4.1, "lifetime_ps": 11, "percent_of_heat": 2.1}, {"branch": 3, "at": "q = (1/11, 0, 0)", "equivalent_wavevectors": 6, "frequency_cm-1": 35, "speed_km_per_s": 5.8, "lifetime_ps": 5.4, "percent_of_heat": 2.1}, {"branch": 3, "at": "q = (0, 0, 1/3)", "equivalent_wavevectors": 2, "frequency_cm-1": 47, "speed_km_per_s": 5.4, "lifetime_ps": 12, "percent_of_heat": 1.9}, {"branch": 3, "at": "q = (1/11, 0, 1/3)", "equivalent_wavevectors": 6, "frequency_cm-1": 58, "speed_km_per_s": 5.2, "lifetime_ps": 4.5, "percent_of_heat": 1.4}, {"branch": 1, "at": "q = (0, 1/11, 1/3)", "equivalent_wavevectors": 6, "frequency_cm-1": 30, "speed_km_per_s": 3.0, "lifetime_ps": 13, "percent_of_heat": 1.4}, {"branch": 2, "at": "q = (1/11, 1/11, 1/3)", "equivalent_wavevectors": 6, "frequency_cm-1": 46, "speed_km_per_s": 4.1, "lifetime_ps": 8.3, "percent_of_heat": 1.3}], "heat_capacity_weighted_anharmonic_linewidth_percent_of_frequency": 4.9, "cubic_forces_at_classical_thermal_displacements_percent_of_harmonic": 23, "four_phonon_percent_of_heat_carrying_phonons_scattering": 24, "tunnelling_percent_of_conductivity": 14}, "structure": {"cell": {"a": 4.965, "c": 13.161}, "sites": [["Mg", "3a", 0, 0, 0], ["Mn", "3b", 0, 0, 0.5], ["F", "18f", 0.0182, 0.3919, 0.2462]], "relaxed_in": "r²SCAN+U (U = 1.7 eV on Mn)", "starting_structure": "a calculated one from the Materials Project"}, "ground_state": {"method": "r²SCAN+U", "program": "dft", "energy_above_hull_meV_per_atom": 0, "magnetic_order": "ferromagnetic", "kind_of_order_is_decided_in_this_method": false}, "notes_on_the_results": {"notes": ["The conductivity would be 31% higher without four-phonon scattering, and unchanged in the relaxation-time approximation.", "Our own correction for the longest sound waves, which phono3py's mesh samples poorly, gives 8% of the conductivity.", "The grains' walls are taken to scatter every phonon. The conductivity in grains includes 0.56 W/(m K) of tunnelling, which was calculated again with the walls' scattering added to the modes' widths. The values by axis within one grain include tunnelling.", "Tunnelling isn't calculated again for the mean values without four-phonon scattering and with one isotope of each element, but is held at 0.56 W/(m K).", "By the fitted force constants, the lowest optical mode at Γ is 126 cm⁻¹, with 100% of its kinetic energy on F; and the lowest mode of the waves that double the cell, at q = (0, 1/2, 1), is 85 cm⁻¹, moving the atoms mostly perpendicular to c, with 55% of its kinetic energy on F, 32% on Mn and 13% on Mg. A mode can be low because its atoms are heavy, so these shares needn't show which atom is held most loosely.", "At 600 K its phonons are strongly damped. Heat then also shifts their frequencies, which is left out, and can change the value by a third or more.", "A separate calculation of its harmonic spectrum, by frozen waves, found no imaginary mode at its own wavevectors.", "The remaining notes are on the crystal's structure and ground state.", "The magnetic order is undecided, since the lowest states are too close to rank with confidence.", "The gap depends on the order: in r²SCAN+U and on the same k-points, another state, with opposed spins and no net moment, has a gap that is 0.13 eV wider."]}, "run_times": {"this_property": ["Drawing of randomly displaced supercells: 2 s on 4 vCPUs (AMD EPYC).", "r²SCAN+U single point, 120 runs (spin-polarised): from 8 s (32 atoms, 12 k-points) to 20 s (40 atoms, 12 k-points) on 16 vCPUs, summing to 24 min.", "r²SCAN+U single point, 54 runs (spin-polarised): from 10 s (24 atoms, 9 k-points) to 27 s (24 atoms, 18 k-points) on 4 vCPUs (AMD EPYC), summing to 16 min.", "PBEsol+U single point, 2 runs (8 atoms, spin-polarised): 6 s (100 k-points) and 15 s (432 k-points) on 4 vCPUs (AMD EPYC).", "PBEsol+U relaxation (8 atoms, 100 k-points, spin-polarised, 6 steps): 8 s on 4 vCPUs (AMD EPYC).", "PBEsol+U single point with band energies, 2 runs (8 atoms, 432 k-points, spin-polarised): 10 s (bands at 7 k-points) and 21 s (bands at 91 k-points) on 4 vCPUs (AMD EPYC).", "PBEsol+U DFPT permittivity and Born charges with their ground state (8 atoms, 162 k-points, spin-polarised): 55 s on 16 vCPUs (AMD EPYC).", "phono3py and FourPhonon, phonon Boltzmann transport with three-phonon scattering and randomly sampled four-phonon processes, after a fit of force constants to given forces (8 atoms, 1,089 three-phonon q-points): 2.8 min on 16 vCPUs (Intel Xeon).", "Together these used 8.6 vCPU-hours."]}}